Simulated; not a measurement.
{"material": "amorphous Hf₇₆Zr₁₈Y₆ oxide", "family": "amorphous high-κ oxides", "design": {"base": "Hf", "second": "Zr", "second_percent": 18, "third": "Y", "third_percent": 6, "fourth": null, "fourth_percent": 0, "nitrogen": 0}, "nominal_atomic_percent": {"Hf": 25.59, "O": 66.33, "Y": 2.02, "Zr": 6.06}, "method": "One cell of this glass, which learned potentials quenched from the melt and DFT then relaxed. One cell's values scatter about the glass's. Springs kept the hot anions from pairing. So fast a quench leaves more disorder than a real glass has, and the composition may really crystallise or unmix. VASP then calculated the cells in r²SCAN+rVV10 at one k-point, without spin. A cell counts as relaxed if no force is over 0.15 eV/Å. A learned potential proposes how the ions follow a strain or a field, and directions in which it slides are pinned. That can leave one cell's modulus a fifth too high. The moduli are Voigt's averages, an upper bound. Neighbours are counted within 1.32 times the cation's usual distance to its three nearest anions, and their means are over the cations. The mean bond length averages each kind of bond's median. The formation energy is from the elements' crystals and molecules, whose runs had their own cutoff and k-meshes, with no correction. The electrons' responses are plain r²SCAN's. The spectrum is of independent electrons on a finer mesh, with the empty bands raised by HSE06's shift. Tauc's line is fitted where α is 30,000 to 200,000 per cm, and no gap is given where it ends well below the cells' lowest transitions. The index is at 633 nm, from ε∞ in a finite field, with that spectrum's dispersion.", "check_against_measurements": {"summary": "Against measurements on dense films and bulk glasses of oxides and oxynitrides, this method's mean error, and its root-mean-square error in a change, were: density 1% low and 5% (45 cases); Young's modulus 18% low and 21% (29 cases); index 1% high and 3% (34 cases); dielectric constant κ 3% low and 37% (76 cases); Tauc gap 13% low and 23% (31 cases, and 1 with no value). Over amorphous materials of all sorts, they were 1% high and 2% for 50 bond lengths, and 1% high and 13% for 53 coordination numbers. No formation energy or thermal conductivity was compared.", "properties": {"density": {"bar": "met", "least_change_taken_as_resolved": "12%"}, "Young's modulus": {"bar": "missed, with an error in a change of 21% (23% among films), against a bar of 11% and 64% for predicting no change", "least_change_taken_as_resolved": "26%"}, "refractive index": {"bar": "missed, with an error in a change of 4.1% among films, against a bar of 3.5% and 19% for predicting no change", "least_change_taken_as_resolved": "7%"}, "dielectric constant κ": {"bar": "missed, with an error in a change of 37% (45% among films), against a bar of 15% and 90% for predicting no change", "least_change_taken_as_resolved": "57%"}, "Tauc gap": {"bar": "missed, with an error in a change of 23%, against a bar of 9% and 39% for predicting no change", "least_change_taken_as_resolved": "26%"}, "mean bond length": {"bar": "missed, with an error in a change of 2.7% among films, against a bar of 2% and 22% for predicting no change", "least_change_taken_as_resolved": "4%"}, "mean coordination number": {"bar": "missed, with an error in a change of 13% (15% among films), against a bar of 10% and 69% for predicting no change", "least_change_taken_as_resolved": "17%"}}}, "atoms_in_the_cell": {"Hf": 26, "O": 67, "Y": 2, "Zr": 6}, "density_g_per_cm3": 8.972, "youngs_modulus_gpa": 167.089, "mean_coordination": 6.706, "mean_bond_length_angstrom": 2.141, "formation_energy_ev_per_atom": -3.744, "static_dielectric_constant": 21.524, "refractive_index": 2.155, "tauc_gap_ev": 5.198, "bulk_modulus_gpa": 119.87, "shear_modulus_gpa": 65.904, "electronic_dielectric_constant": 4.504, "hse06_gap_between_levels_at_gamma_ev": 5.156, "failures": [], "structure_from_the_learned_potential": {"cubic_cell_side_angstrom": 10.614, "positions_angstrom": {"Hf": [[2.677, 8.164, 0.127], [0.085, 10.418, 9.888], [7.442, 8.818, 9.626], [7.611, 0.467, 4.435], [0.385, 2.418, 4.608], [8.15, 4.525, 10.088], [3.881, 0.26, 9.531], [7.286, 7.826, 3.982], [10.514, 8.079, 4.981], [9.569, 0.278, 6.873], [9.663, 10.286, 2.091], [1.986, 5.294, 2.809], [3.828, 3.407, 0.82], [7.052, 1.236, 8.576], [5.64, 9.631, 1.848], [2.893, 1.503, 6.15], [7.864, 4.372, 3.472], [4.869, 5.408, 5.418], [10.395, 7.219, 1.285], [10.411, 3.192, 1.435], [4.649, 3.497, 7.811], [4.646, 6.304, 8.833], [8.353, 3.287, 6.377], [2.381, 0.808, 2.295], [5.655, 6.293, 1.475], [5.316, 9.898, 6.516]], "O": [[0.787, 7.532, 10.121], [6.388, 9.424, 4.903], [1.804, 3.679, 1.333], [5.91, 5.18, 7.438], [10.058, 8.341, 2.962], [3.935, 8.5, 6.148], [0.444, 1.521, 2.622], [9.175, 6.277, 10.526], [7.142, 2.607, 4.518], [2.099, 1.163, 4.377], [9.291, 9.035, 0.433], [4.766, 0.874, 5.42], [1.043, 10.018, 1.212], [9.539, 1.102, 0.555], [5.733, 4.554, 3.758], [1.568, 9.147, 5.344], [0.97, 5.004, 8.338], [3.657, 9.949, 2.761], [4.313, 3.317, 5.662], [3.246, 1.411, 0.446], [7.692, 9.464, 2.789], [5.317, 7.836, 2.908], [0.919, 6.524, 4.308], [4.966, 1.852, 8.941], [3.357, 6.075, 4.384], [7.997, 4.992, 5.408], [4.12, 4.369, 9.581], [6.2, 7.575, 8.365], [8.542, 1.215, 2.786], [0.243, 9.696, 7.873], [2.621, 2.92, 7.563], [3.597, 5.476, 7.114], [8.632, 7.465, 5.473], [0.967, 1.485, 9.447], [10.475, 3.769, 6.287], [8.687, 7.737, 8.28], [0.095, 5.363, 1.897], [8.316, 3.759, 1.457], [6.406, 5.481, 10.415], [6.548, 8.091, 0.665], [7.515, 6.238, 2.68], [6.708, 0.103, 0.274], [1.965, 7.311, 1.894], [4.255, 9.5, 0.301], [1.723, 3.919, 4.326], [5.822, 10.088, 8.56], [2.133, 9.75, 9.47], [8.641, 5.042, 8.082], [6.027, 0.811, 2.893], [9.399, 9.951, 5.002], [8.616, 10.423, 8.865], [3.901, 5.15, 1.885], [4.221, 6.906, 0.141], [5.71, 3.029, 1.582], [3.534, 2.427, 2.721], [0.805, 1.366, 6.544], [9.179, 1.714, 5.352], [9.135, 2.091, 7.925], [7.388, 0.338, 6.617], [10.083, 3.677, 10.089], [9.74, 3.611, 3.496], [7.364, 2.644, 9.962], [0.64, 7.245, 6.941], [3.372, 0.019, 7.456], [6.142, 6.923, 5.452], [6.615, 2.789, 7.309], [3.082, 7.594, 8.679]], "Y": [[1.581, 5.284, 6.139], [3.173, 8.249, 4.056]], "Zr": [[7.29, 1.794, 1.239], [0.473, 2.996, 8.296], [7.527, 6.535, 7.032], [5.139, 2.517, 3.851], [10.332, 6.479, 8.735], [2.098, 8.847, 7.386]]}}, "structure_relaxed_by_dft": {"cubic_cell_side_angstrom": 10.601, "positions_angstrom": {"Hf": [[2.678, 8.158, 0.145], [0.078, 10.38, 9.872], [7.444, 8.808, 9.645], [7.584, 0.489, 4.426], [0.365, 2.396, 4.602], [8.135, 4.521, 10.072], [3.875, 0.253, 9.507], [7.296, 7.835, 3.986], [10.511, 8.062, 4.985], [9.546, 0.276, 6.868], [9.648, 10.273, 2.105], [1.974, 5.27, 2.81], [3.805, 3.393, 0.802], [7.04, 1.243, 8.564], [5.638, 9.615, 1.846], [2.889, 1.496, 6.122], [7.883, 4.399, 3.464], [4.879, 5.422, 5.412], [10.376, 7.198, 1.295], [10.387, 3.164, 1.422], [4.651, 3.505, 7.787], [4.656, 6.297, 8.863], [8.348, 3.309, 6.375], [2.374, 0.799, 2.289], [5.643, 6.253, 1.516], [5.313, 9.897, 6.505]], "O": [[0.783, 7.537, 10.121], [6.363, 9.431, 4.874], [1.784, 3.636, 1.328], [5.918, 5.177, 7.435], [10.036, 8.325, 2.972], [3.935, 8.483, 6.15], [0.433, 1.494, 2.616], [9.167, 6.26, 10.51], [7.136, 2.643, 4.484], [2.077, 1.125, 4.363], [9.278, 9.023, 0.433], [4.762, 0.896, 5.405], [1.051, 9.991, 1.206], [9.521, 1.093, 0.558], [5.739, 4.626, 3.692], [1.574, 9.131, 5.329], [0.963, 4.986, 8.334], [3.658, 9.927, 2.743], [4.342, 3.351, 5.633], [3.255, 1.396, 0.448], [7.679, 9.476, 2.788], [5.32, 7.814, 2.915], [0.902, 6.489, 4.308], [4.951, 1.854, 8.917], [3.344, 6.054, 4.384], [7.982, 5.014, 5.398], [4.117, 4.359, 9.572], [6.203, 7.571, 8.385], [8.531, 1.226, 2.78], [0.244, 9.678, 7.847], [2.615, 2.935, 7.513], [3.615, 5.478, 7.116], [8.63, 7.478, 5.495], [0.962, 1.47, 9.441], [10.455, 3.76, 6.268], [8.693, 7.736, 8.284], [0.089, 5.339, 1.897], [8.295, 3.76, 1.45], [6.392, 5.474, 10.418], [6.54, 8.073, 0.68], [7.557, 6.264, 2.673], [6.712, 0.093, 0.277], [1.952, 7.291, 1.905], [4.261, 9.487, 0.294], [1.718, 3.884, 4.321], [5.805, 10.081, 8.554], [2.132, 9.732, 9.448], [8.627, 5.032, 8.066], [6.013, 0.83, 2.88], [9.391, 9.946, 4.98], [8.613, 10.415, 8.849], [3.865, 5.12, 1.881], [4.221, 6.893, 0.184], [5.688, 3.042, 1.575], [3.513, 2.421, 2.724], [0.793, 1.365, 6.537], [9.142, 1.711, 5.356], [9.11, 2.088, 7.91], [7.361, 0.324, 6.606], [10.056, 3.66, 10.074], [9.729, 3.591, 3.49], [7.347, 2.644, 9.95], [0.661, 7.228, 6.934], [3.37, 0.021, 7.432], [6.145, 6.944, 5.457], [6.607, 2.785, 7.289], [3.089, 7.577, 8.698]], "Y": [[1.599, 5.25, 6.136], [3.176, 8.232, 4.046]], "Zr": [[7.28, 1.795, 1.24], [0.473, 2.978, 8.279], [7.516, 6.544, 7.038], [5.137, 2.561, 3.81], [10.33, 6.48, 8.731], [2.109, 8.816, 7.376]]}}, "run_times": ["melt and quench on the learned potential PET-MAD-S 1.6 (with VASP's single points, to correct its pressure), 6 runs (98 to 101 atoms): 7,113 to 10,944 s each on 4 vCPUs (AMD EPYC).", "r²SCAN+rVV10 relaxation in VASP, 6 runs (98 to 101 atoms): 267 to 967 s each on 16 vCPUs (AMD EPYC, Intel Xeon).", "r²SCAN response to a field in VASP, 4 runs (98 to 101 atoms): 1,740 to 2,267 s each on 16 vCPUs (AMD EPYC).", "r²SCAN+rVV10 force constants in VASP, 4 runs (98 to 101 atoms): 597 to 868 s each on 16 vCPUs (AMD EPYC, Intel Xeon).", "r²SCAN+rVV10 elastic constants in VASP, 6 runs (98 to 101 atoms): 770 to 1,381 s each on 16 vCPUs (AMD EPYC, Intel Xeon).", "HSE06 levels in VASP, 4 runs (98 to 101 atoms): 285 to 356 s each on 16 vCPUs (AMD EPYC).", "r²SCAN optical spectrum in VASP, 4 runs (98 to 101 atoms): 641 to 867 s each on 16 vCPUs (AMD EPYC, Intel Xeon)."]}